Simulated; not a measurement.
{"material": "amorphous B₆₁Si₂₈Zr₁₁ oxide", "family": "silicate glasses and oxynitrides", "design": {"base": "B", "second": "Si", "second_percent": 28, "third": "Zr", "third_percent": 11, "fourth": null, "fourth_percent": 0, "nitrogen": 0}, "nominal_atomic_percent": {"B": 22.63, "O": 62.89, "Si": 10.39, "Zr": 4.08}, "method": "One cell of this glass, which learned potentials quenched from the melt and DFT then relaxed. One cell's values scatter about the glass's. Springs kept the hot anions from pairing. So fast a quench leaves more disorder than a real glass has, and the composition may really crystallise or unmix. VASP then calculated the cells in r²SCAN+rVV10 at one k-point, without spin. A cell counts as relaxed if no force is over 0.15 eV/Å. A learned potential proposes how the ions follow a strain or a field, and directions in which it slides are pinned. That can leave one cell's modulus a fifth too high. The moduli are Voigt's averages, an upper bound. Neighbours are counted within 1.32 times the cation's usual distance to its three nearest anions, and their means are over the cations. The mean bond length averages each kind of bond's median. The formation energy is from the elements' crystals and molecules, whose runs had their own cutoff and k-meshes, with no correction. The electrons' responses are plain r²SCAN's. The spectrum is of independent electrons on a finer mesh, with the empty bands raised by HSE06's shift. Tauc's line is fitted where α is 30,000 to 200,000 per cm, and no gap is given where it ends well below the cells' lowest transitions. The index is at 633 nm, from ε∞ in a finite field, with that spectrum's dispersion.", "check_against_measurements": {"summary": "Against measurements on dense films and bulk glasses of oxides and oxynitrides, this method's mean error, and its root-mean-square error in a change, were: density 1% low and 5% (45 cases); Young's modulus 18% low and 21% (29 cases); index 1% high and 3% (34 cases); dielectric constant κ 3% low and 37% (76 cases); Tauc gap 13% low and 23% (31 cases, and 1 with no value). Over amorphous materials of all sorts, they were 1% high and 2% for 50 bond lengths, and 1% high and 13% for 53 coordination numbers. No formation energy or thermal conductivity was compared.", "properties": {"density": {"bar": "met", "least_change_taken_as_resolved": "12%"}, "Young's modulus": {"bar": "missed, with an error in a change of 21% (23% among films), against a bar of 11% and 64% for predicting no change", "least_change_taken_as_resolved": "26%"}, "refractive index": {"bar": "missed, with an error in a change of 4.1% among films, against a bar of 3.5% and 19% for predicting no change", "least_change_taken_as_resolved": "7%"}, "dielectric constant κ": {"bar": "missed, with an error in a change of 37% (45% among films), against a bar of 15% and 90% for predicting no change", "least_change_taken_as_resolved": "57%"}, "Tauc gap": {"bar": "missed, with an error in a change of 23%, against a bar of 9% and 39% for predicting no change", "least_change_taken_as_resolved": "26%"}, "mean bond length": {"bar": "missed, with an error in a change of 2.7% among films, against a bar of 2% and 22% for predicting no change", "least_change_taken_as_resolved": "4%"}, "mean coordination number": {"bar": "missed, with an error in a change of 13% (15% among films), against a bar of 10% and 69% for predicting no change", "least_change_taken_as_resolved": "17%"}}}, "atoms_in_the_cell": {"B": 22, "O": 61, "Si": 10, "Zr": 4}, "density_g_per_cm3": 2.472, "youngs_modulus_gpa": 41.51, "mean_coordination": 3.639, "mean_bond_length_angstrom": 1.581, "formation_energy_ev_per_atom": -2.776, "static_dielectric_constant": 5.042, "refractive_index": 1.57, "tauc_gap_ev": 5.981, "bulk_modulus_gpa": 22.352, "shear_modulus_gpa": 17.434, "electronic_dielectric_constant": 2.429, "hse06_gap_between_levels_at_gamma_ev": 5.392, "failures": [], "structure_from_the_learned_potential": {"cubic_cell_side_angstrom": 10.783, "positions_angstrom": {"B": [[6.657, 8.144, 0.306], [9.747, 4.587, 3.157], [1.127, 6.889, 5.088], [8.448, 8.86, 7.708], [7.576, 0.265, 5.5], [5.551, 4.974, 8.846], [6.126, 0.397, 9.961], [5.152, 5.083, 3.104], [1.923, 3.472, 1.522], [2.313, 8.101, 1.02], [9.009, 8.402, 0.706], [5.846, 3.026, 1.836], [10.311, 2.851, 4.815], [0.637, 10.349, 6.835], [3.405, 5.369, 7.641], [3.477, 1.4, 5.371], [9.032, 1.021, 3.682], [5.163, 2.05, 8.162], [2.283, 10.025, 2.407], [5.102, 8.833, 9.488], [1.139, 9.435, 4.631], [9.367, 0.233, 8.395]], "O": [[9.578, 8.486, 7.008], [0.267, 5.592, 10.517], [5.307, 10.156, 9.834], [6.381, 5.476, 3.503], [10.363, 3.188, 6.137], [7.86, 1.419, 6.176], [1.292, 2.752, 8.455], [4.208, 5.225, 8.758], [10.583, 3.701, 3.761], [6.08, 4.061, 9.686], [2.124, 4.751, 1.958], [8.449, 10.023, 8.409], [2.276, 9.451, 1.171], [0.511, 10.3, 5.458], [2.666, 7.34, 2.095], [1.318, 9.681, 3.322], [3.242, 0.135, 2.709], [2.777, 2.459, 1.77], [8.649, 1.253, 2.442], [7.274, 3.837, 5.361], [5.734, 7.808, 10.111], [9.161, 1.315, 9.177], [9.03, 6.025, 7.692], [1.621, 8.214, 5.173], [8.833, 9.339, 1.651], [7.019, 3.202, 1.224], [1.498, 6.079, 4.089], [4.25, 8.624, 8.483], [7.37, 8.053, 7.801], [4.566, 8.569, 5.472], [10.459, 0.398, 7.53], [8.245, 10.767, 4.324], [3.865, 2.088, 8.501], [10.267, 8.111, 0.188], [9.961, 1.583, 4.488], [6.119, 1.439, 8.983], [4.097, 0.214, 5.638], [5.737, 10.244, 3.566], [4.049, 5.729, 3.558], [6.277, 8.935, 1.308], [5.008, 4.035, 2.251], [2.523, 1.826, 6.256], [9.711, 4.764, 1.807], [2.94, 4.226, 7.057], [0.233, 6.468, 6.014], [3.009, 6.535, 7.096], [0.455, 7.231, 8.562], [3.745, 2.139, 4.25], [7.009, 0.705, 0.159], [6.355, 5.62, 7.939], [8.061, 3.292, 7.91], [1.641, 9.755, 7.462], [6.608, 10.226, 5.975], [0.828, 3.211, 0.756], [5.628, 2.631, 7.014], [9.45, 3.641, 10.111], [5.321, 1.746, 2.079], [7.954, 7.719, 0.113], [7.38, 6.467, 5.709], [2.0, 7.554, 10.599], [8.927, 5.358, 3.933]], "Si": [[7.209, 2.835, 6.621], [3.791, 1.642, 2.703], [5.265, 9.95, 5.055], [7.49, 5.281, 4.631], [10.256, 7.024, 7.315], [2.597, 5.953, 2.902], [2.65, 2.736, 7.594], [10.447, 4.295, 0.448], [7.497, 6.505, 7.315], [0.497, 7.14, 10.182]], "Zr": [[3.181, 8.476, 6.914], [10.149, 2.759, 8.059], [7.208, 10.478, 2.156], [7.544, 2.746, 10.142]]}}, "structure_relaxed_by_dft": {"cubic_cell_side_angstrom": 10.769, "positions_angstrom": {"B": [[6.584, 8.088, 0.266], [9.831, 4.638, 3.152], [1.156, 6.964, 5.068], [8.35, 8.877, 7.745], [7.517, 0.359, 5.489], [5.52, 4.955, 8.784], [6.171, 0.372, 9.86], [5.233, 5.141, 3.136], [2.0, 3.51, 1.569], [2.205, 8.108, 1.06], [8.933, 8.287, 0.752], [5.937, 3.017, 1.94], [10.333, 2.845, 4.784], [0.545, 10.3, 6.861], [3.357, 5.329, 7.557], [3.4, 1.184, 5.385], [8.988, 1.032, 3.613], [5.207, 2.074, 8.106], [2.28, 10.099, 2.346], [5.05, 8.762, 9.438], [1.132, 9.537, 4.629], [9.288, 0.239, 8.445]], "O": [[9.485, 8.54, 7.034], [0.315, 5.502, 10.383], [5.459, 10.072, 9.579], [6.465, 5.587, 3.469], [10.411, 3.14, 6.117], [7.886, 1.488, 6.166], [1.312, 2.718, 8.448], [4.175, 5.186, 8.668], [10.636, 3.722, 3.757], [6.064, 4.064, 9.649], [2.177, 4.806, 1.974], [8.358, 10.025, 8.475], [2.03, 9.447, 1.177], [0.377, 10.263, 5.491], [2.621, 7.417, 2.164], [1.417, 10.02, 3.412], [3.389, 0.093, 2.413], [2.877, 2.522, 1.859], [8.635, 1.19, 2.35], [7.332, 3.914, 5.33], [5.652, 7.72, 10.075], [9.099, 1.332, 9.21], [9.006, 6.068, 7.69], [1.675, 8.289, 5.044], [8.744, 9.231, 1.699], [7.056, 3.237, 1.25], [1.573, 6.074, 4.156], [4.029, 8.583, 8.595], [7.281, 8.056, 7.81], [4.735, 8.39, 5.652], [10.386, 0.388, 7.58], [8.14, 0.055, 4.296], [3.902, 2.071, 8.431], [10.195, 7.952, 0.274], [9.921, 1.605, 4.406], [6.165, 1.458, 8.921], [3.906, 10.688, 5.603], [5.699, 10.047, 3.591], [4.127, 5.826, 3.52], [6.195, 8.949, 1.215], [5.095, 3.979, 2.442], [2.498, 1.686, 6.278], [9.806, 4.824, 1.8], [2.915, 4.167, 6.964], [0.216, 6.634, 5.986], [2.927, 6.503, 7.038], [0.414, 7.29, 8.566], [3.763, 1.915, 4.29], [6.942, 0.709, 0.155], [6.325, 5.589, 7.853], [8.113, 3.35, 7.895], [1.564, 9.695, 7.455], [6.521, 10.359, 6.004], [0.908, 3.21, 0.803], [5.67, 2.701, 6.977], [9.46, 3.581, 10.158], [5.438, 1.716, 2.188], [7.877, 7.63, 0.119], [7.432, 6.538, 5.682], [1.953, 7.496, 10.643], [9.012, 5.42, 3.922]], "Si": [[7.253, 2.918, 6.599], [3.866, 1.594, 2.704], [5.262, 9.797, 5.095], [7.567, 5.36, 4.6], [10.21, 7.097, 7.311], [2.641, 6.003, 2.93], [2.651, 2.687, 7.551], [10.496, 4.267, 0.445], [7.465, 6.517, 7.295], [0.47, 7.084, 10.174]], "Zr": [[3.156, 8.461, 6.907], [10.159, 2.714, 8.042], [7.133, 10.428, 2.15], [7.534, 2.763, 10.144]]}}, "run_times": ["melt and quench on the learned potential PET-MAD-S 1.6 (with VASP's single points, to correct its pressure), 6 runs (97 to 100 atoms): 2,777 to 9,282 s each on 4 vCPUs (AMD EPYC, Intel Xeon).", "r²SCAN+rVV10 relaxation in VASP, 6 runs (97 to 100 atoms): 310 to 1,160 s each on 16 vCPUs (AMD EPYC, Intel Xeon).", "r²SCAN response to a field in VASP, 4 runs (97 atoms): 734 to 1,987 s each on 16 vCPUs (AMD EPYC, Intel Xeon).", "r²SCAN+rVV10 force constants in VASP, 4 runs (97 atoms): 529 to 719 s each on 16 vCPUs (AMD EPYC, Intel Xeon).", "r²SCAN+rVV10 elastic constants in VASP, 6 runs (97 to 100 atoms): 715 to 1,274 s each on 16 vCPUs (AMD EPYC, Intel Xeon).", "HSE06 levels in VASP, 4 runs (97 atoms): 107 to 166 s each on 16 vCPUs (AMD EPYC).", "r²SCAN optical spectrum in VASP, 4 runs (97 atoms): 423 to 662 s each on 16 vCPUs (AMD EPYC).", "r²SCAN response to a field in VASP (again, by damped steps, as the Born charges had missed their sum rule), 2 runs (97 atoms): 1,566 to 1,665 s each on 16 vCPUs (AMD EPYC)."]}